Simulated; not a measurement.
{"formula": "La3Zn2Al3", "space_group": "Cmcm", "property": "plasma frequency and Fermi velocity", "method": {"name": "r²SCAN", "program": "The DFT code and BoltzTraP2 26.3.1", "known_error": "In our tests on 28 metals, its plasma frequencies missed the measured ones by 13% in the median and were mostly too high, most of all in the magnets Fe and FeSn, at 1.7 and 2.6 times the measured."}, "notes": ["BoltzTraP2 interpolated the bands from 652 irreducible k-points. The sums over the Fermi surface are at 300 K, without spin–orbit coupling. The plasma frequency is Drude's, unscreened. All electrons are taken to have one mean free path λ, which isn't calculated. Correlations that make electrons heavier are left out."], "values": {"plasma_frequency_eV": 1.58, "rms_fermi_velocity_1e5_m_per_s": 2.6, "resistivity_times_mean_free_path_1e-16_ohm_m2": 56.4, "lowest_plasma_frequency_eV": 1.43, "highest_plasma_frequency_eV": 1.81, "resistivity_times_mean_free_path_along_best_axis_1e-16_ohm_m2": 43.3, "resistivity_times_mean_free_path_along_worst_axis_1e-16_ohm_m2": 68.2}, "structure": {"cell": {"a": 4.694, "b": 10.895, "c": 15.408}, "sites": [["La", "4c", 0, 0.1148, 0.25], ["La", "8f", 0, 0.3959, 0.1076], ["Zn", "8f", 0, 0.3024, 0.5972], ["Al", "4c", 0, 0.8151, 0.25], ["Al", "8f", 0, 0.1138, 0.0353]], "relaxed_in": "r²SCAN", "starting_structure": "a calculated one from the Alexandria database"}, "ground_state": {"method": "r²SCAN", "program": "dft", "energy_above_hull_meV_per_atom": 23, "magnetic_order": "none"}, "notes_on_the_results": {"notes": ["The plasma frequency is 1.81 eV along b, 1.46 along c and 1.43 along a, with a root mean square of 1.58. On their own k-mesh, these sums have 0.35 states per eV and atom at the Fermi level.", "The resistivity times λ is 43.3 × 10⁻¹⁶ Ω m² along b, 64.8 along c and 68.2 along a, with a harmonic mean of 56.4."]}, "run_times": {"this_property": ["r²SCAN single point with band energies, 7 runs (16 atoms, 120 k-points): from 15 s (bands at 50 k-points) to 69 s (bands at 652 k-points) on 16 vCPUs (AMD EPYC), summing to 5.2 min.", "BoltzTraP2, band interpolation and Boltzmann transport, 4 runs (16 atoms, 10 bands): from 2 s (50 irreducible k-points) to 4 s (652 irreducible k-points) on 4 vCPUs (Intel Xeon), summing to 12 s.", "Together these used 84 vCPU-minutes."]}}